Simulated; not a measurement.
{"title": "Br* + H* → HBr(g), at the two atoms of one dimer (Si–Br and Ge–H) on otherwise H-covered Si(001)-2×1", "sort": "recombinative desorption", "process": "epitaxy on Si from the vapour, or its doping, pretreatment or contamination", "equation": "Br* + H* → HBr(g)", "surface": "H-covered Si(001)-2×1: rows of dimers, eight to a cell. Each dangling bond bears H, except at the reacting site. The site is the two atoms of one dimer (Si and Ge), of which the first bears Br and the second H. In the equation, * marks a group on the surface.", "series": [{"series": "recombinative desorption, as the reaction changes (crystal: Si; face: (001)-2×1; cover of the other sites: H; site: the two atoms of one dimer; site's atoms: Si and Ge)", "what_changes": "the reaction", "here": "Br* + H* → HBr(g), at the two atoms of one dimer (Si–Br and Ge–H)"}, {"series": "recombinative desorption, as the site's atoms change (reaction: Br* + H* → HBr(g); crystal: Si; face: (001)-2×1; cover of the other sites: H; site: the two atoms of one dimer)", "what_changes": "the site's atoms", "here": "at the two atoms of one dimer (Si–Br and Ge–H)"}, {"series": "recombinative desorption, as the cover of the other sites changes (reaction: Br* + H* → HBr(g); crystal: Si; face: (001)-2×1; at the two atoms of one dimer (Si–Br and Ge–H))", "what_changes": "the cover of the other sites", "here": "H"}, {"series": "recombinative desorption, as the face changes (reaction: Br* + H* → HBr(g); crystal: Si; cover of the other sites: H; site's atoms: Si and Ge)", "what_changes": "the face", "here": "(001)-2×1, at the two atoms of one dimer (Si–Br and Ge–H)"}, {"series": "recombinative desorption, as the site changes (reaction: Br* + H* → HBr(g); crystal: Si; face: (001)-2×1; cover of the other sites: H; site's atoms: Si and Ge)", "what_changes": "the site", "here": "at the two atoms of one dimer (Si–Br and Ge–H)"}], "method": {"slab": "The slab has 7 atomic layers, and was built at the bulk's r²SCAN+rVV10 lattice constants. Its lowest two layers are held, as is the underside's ending of H. The top's reconstruction and cover were chosen, and weren't tested against others. For this record DFT relaxed all but the 64 held atoms of the slab's 160 (GeSi₁₁₁H₄₇Br), in a periodic cell of 15.37 by 15.37 Å at 90° (2.36 nm²) that is 27.5 Å high.", "dft": "Plane-wave PAW DFT in our DFT code, with a cutoff of 510 eV (around which the plane waves fade out), the single k-point (0.25, 0.25), Gaussian smearing of 0.02 eV and a dipole correction. Each gas is one molecule in a box, at the same cutoff. Structures were converged on r²SCAN+rVV10's own forces, to 0.03 eV/Å unless a doubt says otherwise, by our optimiser, in which a learned potential only chooses the next point. Each energy is then a single point with a search for lower electronic states, magnetic ones included. The values in HSE06-D3(BJ), rev-vdW-DF2, RPBE and ωB97M-V are such single points on r²SCAN+rVV10's structures, and not those methods' own minima or saddles. RPBE has no dispersion term, so can put a state that dispersion binds, as it does a large adsorbed molecule, far too high.", "search": "Paths were searched with the potential PET-MAD (PET-MAD-S 1.6, learned from r²SCAN without spin), with D3(BJ) added. From 3 choices of reacting atoms it relaxed 283 poses with the bonds half made, tried to climb from 3 of them to saddles, and drove the bonds from 30 other starts, and found 23 paths, repeats included. 3 of the lowest paths were then tried in DFT. The record gives one that runs downhill from the gas if there is one, and otherwise the lowest, preferring those without side reactions. A lower path, or another reaction altogether, may exist.", "clusters": "A value “on a cluster” is the slab's in ωB97M-V, plus the named method's less ωB97M-V's on H13BrGeSi8, which is cut from each structure around the reacting atoms, with H on its 12 cut bonds. A gas is its own cluster. Those runs are our DFT code's, all-electron and scalar-relativistic, with the functionals in x2c-TZVPPall with added diffuse functions, and with no counterpoise correction. CCSD(T) is on restricted Hartree–Fock orbitals, with a frozen core and frozen natural orbitals, in x2c-TZVPPall, and MP2 adds the step to x2c-QZVPPall with diffuse functions, without extrapolating. Whatever the cluster leaves out, such as most of a molecule's binding by dispersion, stays the hybrid's. As a test of the cut, the change from r²SCAN+rVV10 to ωB97M-V in the reaction energy differs by 0.05 eV between cluster and slab, or 2% of that value.", "zero_point_terms": "They are harmonic, from the vibrations of 8 atoms at and around the reacting bonds, with all the others held. Each is for r²SCAN+rVV10's own states, and needn't suit a method whose value is between others."}, "known_errors": ["This sort of step missed our check against measurements. Against 6 measured barriers to the desorption of H₂ from Si, Ge and diamond, and of HCl and HBr from Ge, with zero-point terms added and the lowest of our mechanisms for each, r²SCAN+rVV10 was off by 0.33 eV on average (15% of their mean size), and too high in 4. On the same structures the error was 0.34 eV (15%) in HSE06-D3(BJ), 0.43 eV (19%) in rev-vdW-DF2, 0.49 eV (21%) in RPBE. Of 8 differences over 0.3 eV between those cases, r²SCAN+rVV10 had the right sign in 8, and was off by 0.63 eV (39%) on average. Most of the references rest on desorption peaks with an assumed prefactor, and are uncertain by about 15%. The largest misses, on diamond, are each for one mechanism. ", "In 94 random steps of this kind, a second search with two to four times the tries found a path more than 0.1 eV lower, or one with no barrier, in 6, where barriers averaged 1.0 eV. Six slower ones hadn't ended, and neither search can find a mechanism that wasn't among its routes.", "On our structures, mostly of non-metals, VASP's single points repeated 133 of r²SCAN+rVV10's barriers to 0.008 eV on average (1% of their mean size), and 159 reaction energies to 0.012 eV (1%). A finer k-mesh moved such values by under 0.01 eV on average (under 1%), and by 0.17 eV at most.", "Energies are electronic ones, extrapolated to no smearing, with no zero-point, thermal or entropy terms and no spin–orbit coupling. They hold for this slab and coverage, and the slab's size wasn't varied for this case."], "reacting_bonds": {"site_and_mechanism": "the two groups join and leave", "bonds_to_form": ["Br160–H159"], "bonds_to_break": ["Ge12–H159"], "pairs_that_the_search_drew_together": ["Si11–H159"], "bonds_free_to_break_or_stay": ["Si11–Br160"]}, "outcome": "No saddle was found. The atoms were dragged into the product's bonding, and fell out of it when they were let go. So as far as it was followed, the step needs only the rise to the products apart. The rest of the way to the gas wasn't calculated.", "values": [{"quantity": "rise with no saddle", "definition": "The energy of the products apart less that of the surface before the step. r²SCAN+rVV10 found no saddle on the way. The other methods didn't test for one.", "eV": {"r²SCAN+rVV10": 2.77, "CCSD(T) on a cluster": 2.8, "HSE06-D3(BJ)": 2.78, "rev-vdW-DF2": 2.45, "RPBE": 2.09, "ωB97M-V": 2.88}, "agreement": "The slab's 4 methods with dispersion span 0.43 eV, or 16% of r²SCAN+rVV10's value.", "zero_point_term_to_add_eV": {"r²SCAN+rVV10": -0.08}}, {"quantity": "reaction energy", "definition": "The energy of the products apart less that of the surface before the step. It's negative where the step releases energy. The surface after is the lowest of 3 relaxed forms.", "eV": {"r²SCAN+rVV10": 2.77, "CCSD(T) on a cluster": 2.8, "HSE06-D3(BJ)": 2.78, "rev-vdW-DF2": 2.45, "RPBE": 2.09, "ωB97M-V": 2.88}, "agreement": "The slab's 4 methods with dispersion agree on the sign, and span 0.43 eV, or 16% of r²SCAN+rVV10's value. RPBE, without dispersion, has the same sign as r²SCAN+rVV10.", "zero_point_term_to_add_eV": {"r²SCAN+rVV10": -0.08}}], "notes": ["HSE06-D3(BJ)'s values are less sure, since the program warned of the surface after the step (dispersion reference change)."], "states": {"about": "All of these are r²SCAN+rVV10's, unless a key names another method. An atom's number is its place in the cell, and a bonded neighbour is any atom within about 1.3 times the sum of the covalent radii, which at a saddle can be a mere contact. Energies count from the surface before the step, with any arriving gas far away. Stiff vibrations are the harmonic ones above 1300 cm⁻¹, of the atoms around the reacting bonds alone. Bader's charges are left out where their basins were doubtful, and on a slab with covalent bonds between like atoms, where their signs can mislead. Löwdin's are on another scale, and are too positive by the electrons that their orbitals miss, as their mean shows. A slab's gap and edges are those of the whole thin slab at its k-points, surface states and underside included, so they aren't the material's own. Those points omit Γ, so they can overstate even the slab's gap, and serve only to compare states. Where a molecule has no bound empty level, its LUMO is a state of its box. The dipole is the whole cell's, and is positive where its positive end is on top.", "in_order": [{"state": "the surface before the step", "is": "a minimum", "energy_eV": 0.0, "lengths_Å": {"Br160–H159": 3.88, "Ge12–H159": 1.53, "Si11–H159": 3.32, "Si11–Br160": 2.25}, "stiff_vibrations_per_cm": [2072], "bonded_neighbours_Å": {"Si11": "Br160 2.25, Si27 2.35, Si23 2.35, Ge12 2.45", "Ge12": "H159 1.53, Si24 2.39, Si28 2.39, Si11 2.45", "H159": "Ge12 1.53", "Br160": "Si11 2.25"}, "loewdin_charges_e": {"Si11": 0.31, "Ge12": 0.02, "H159": -0.01, "Br160": -0.2, "mean of all atoms": 0.04}, "gap_eV": {"r²SCAN+rVV10": 1.97, "HSE06-D3(BJ)": 2.43}, "band_edges_from_the_vacuum_eV": {"r²SCAN+rVV10": {"highest_filled": -5.47, "lowest_empty": -3.49}, "HSE06-D3(BJ)": {"highest_filled": -5.72, "lowest_empty": -3.29}}, "dipole_e_Å": 0.08}, {"state": "the path's start", "is": "a minimum", "energy_eV": 0.0, "lengths_Å": {"Br160–H159": 3.88, "Ge12–H159": 1.53, "Si11–H159": 3.33, "Si11–Br160": 2.25}}, {"state": "the path's end", "is": "no minimum, but the point to which the atoms were dragged", "energy_eV": 2.6, "lengths_Å": {"Br160–H159": 1.42, "Ge12–H159": 3.42, "Si11–H159": 3.95, "Si11–Br160": 4.26}}, {"state": "the surface after the step", "is": "a minimum", "bonded_neighbours_Å": {"Si11": "Si23 2.33, Si27 2.33, Ge12 2.40", "Ge12": "Si11 2.40, Si24 2.46, Si28 2.46"}, "loewdin_charges_e": {"Si11": 0.26, "Ge12": -0.19, "mean of all atoms": 0.04}, "gap_eV": {"r²SCAN+rVV10": 1.22, "HSE06-D3(BJ)": 1.63}, "band_edges_from_the_vacuum_eV": {"r²SCAN+rVV10": {"highest_filled": -5.27, "lowest_empty": -4.05}, "HSE06-D3(BJ)": {"highest_filled": -5.46, "lowest_empty": -3.83}}, "dipole_e_Å": 0.15}, {"state": "the leaving gas", "is": "a molecule of HBr", "lengths_Å": {"Br160–H159": 1.42}, "stiff_vibrations_per_cm": [2637], "bonded_neighbours_Å": {"H159": "Br160 1.42", "Br160": "H159 1.42"}, "loewdin_charges_e": {"H159": 0.22, "Br160": -0.14, "mean of all atoms": 0.04}, "homo_lumo_gap_eV": {"r²SCAN+rVV10": 6.8, "HSE06-D3(BJ)": 7.32}}]}, "structures": {"about": "Positions in Å of the reacting groups and the atoms that hold them, with the vacuum along +z. The slab is periodic in its plane, so two bonded atoms may be printed a cell apart. The minima and saddles are r²SCAN+rVV10's.", "the path's start": "Si11 8.37 7.69 14.95; Ge12 10.82 7.69 15.02; Si23 7.79 5.75 13.76; Si24 11.43 5.74 13.77; Si27 7.79 9.63 13.76; Si28 11.43 9.63 13.77; H159 11.33 7.69 16.47; Br160 7.49 7.69 17.02", "the surface after the step": "Si11 8.76 7.69 14.56; Ge12 11.03 7.69 15.35; Si23 7.79 5.73 13.76; Si24 11.42 5.82 13.81; Si27 7.79 9.64 13.76; Si28 11.42 9.56 13.81"}, "run_times": ["relaxations with the learned potential PET-MAD and D3(BJ) (160 atoms): 24 s on 8 vCPUs (Intel Xeon).", "search for the step's paths with the learned potential PET-MAD and D3(BJ), 2 runs (160 atoms): 3,978 to 4,850 s each on 16 vCPUs (AMD EPYC).", "r²SCAN+rVV10 relaxation in our DFT code, with the learned potential PET-MAD choosing the steps, 5 runs (158 to 160 atoms): 85 to 378 s each on 16 vCPUs (AMD EPYC, AMD EPYC 9755, Intel Xeon).", "r²SCAN+rVV10 single point in our DFT code, with a search for lower electronic states, 8 runs (158 to 160 atoms): 115 to 384 s each on 16 vCPUs (AMD EPYC, Intel Xeon).", "r²SCAN+rVV10 search for saddles and their ends in our DFT code, with the learned potential PET-MAD choosing the steps, 2 runs (160 atoms): 14,212 to 25,113 s each on 16 vCPUs (AMD EPYC).", "search for the lowest product with the learned potential PET-MAD and D3(BJ) (160 atoms): 165 s on 16 vCPUs (AMD EPYC).", "r²SCAN+rVV10 relaxation of a molecule in our DFT code, with the learned potential PET-MAD choosing the steps, 2 runs (2 atoms): 17 to 45 s each on 8 vCPUs (AMD EPYC 9755, Intel Xeon).", "r²SCAN+rVV10 single point of a molecule in our DFT code, with a search for lower electronic states, 2 runs (2 atoms): 23 to 45 s each on 8 vCPUs (AMD EPYC 9755, Intel Xeon).", "rev-vdW-DF2 single point of a molecule in our DFT code, with a search for lower electronic states, 2 runs (2 atoms): 16 to 34 s each on 8 vCPUs (Intel Xeon).", "RPBE single point of a molecule in our DFT code, with a search for lower electronic states, 2 runs (2 atoms): 15 to 20 s each on 8 vCPUs (Intel Xeon).", "HSE06-D3(BJ) single point of a molecule in our DFT code, with a search for lower electronic states, 2 runs (2 atoms): 22 to 41 s each on 8 vCPUs (Intel Xeon).", "ωB97M-V single point of a molecule in our DFT code, with a search for lower electronic states, 2 runs (2 atoms): 53 to 93 s each on 8 vCPUs (Intel Xeon).", "rev-vdW-DF2 single point in our DFT code, with a search for lower electronic states, 3 runs (158 to 160 atoms): 78 to 122 s each on 16 vCPUs (AMD EPYC, Intel Xeon).", "RPBE single point in our DFT code, with a search for lower electronic states, 3 runs (158 to 160 atoms): 62 to 67 s each on 16 vCPUs (AMD EPYC).", "HSE06-D3(BJ) single point in our DFT code, with a search for lower electronic states, 2 runs (158 to 160 atoms): 599 to 825 s each on 16 vCPUs (AMD EPYC, Intel Xeon).", "a run of our DFT code that needed more memory, 2 runs (158 to 160 atoms): 891 to 1,792 s each on 16 vCPUs (AMD EPYC, Intel Xeon).", "ωB97M-V single point in our DFT code, with a search for lower electronic states, 2 runs (158 to 160 atoms): 1,225 to 3,462 s each on 32 vCPUs (AMD EPYC 9755, Intel Xeon).", "r²SCAN+rVV10 force constants by finite differences in our DFT code, 3 runs (158 to 160 atoms): 405 to 975 s each on 16 vCPUs (AMD EPYC, Intel Xeon).", "r²SCAN+rVV10 force constants by finite differences in our DFT code, 2 runs (2 atoms): 42 to 74 s each on 8 vCPUs (Intel Xeon).", "HSE06-D3(BJ) single point in our DFT code, with a search for lower electronic states (158 atoms): 25 s on one H100.", "ωB97M-V single point in our DFT code, with a search for lower electronic states (158 atoms): 76 s on one H100.", "single points of a molecule or a capped cluster in HSE06-D3(BJ), ωB97M-V, r²SCAN+rVV10, in a triple-zeta basis, in our DFT code, 3 runs (2 to 23 atoms): 10 to 75 s each on 8 vCPUs (Intel Xeon).", "CCSD(T) of a molecule or a capped cluster in a triple-zeta basis, with MP2 in a quadruple-zeta one, in our DFT code, 2 runs (21 to 23 atoms): 306 to 381 s each on 32 vCPUs (AMD EPYC, Intel Xeon).", "CCSD(T) of a molecule or a capped cluster in a triple-zeta basis, with MP2 in a quadruple-zeta one, in our DFT code (2 atoms): 11 s on 8 vCPUs (Intel Xeon)."]}